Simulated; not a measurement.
{"formula": "KFeAs", "space_group": "P4/nmm", "property": "magnetic ground state among collinear orders", "method": {"name": "r²SCAN+rVV10", "program": "dft", "known_error": "On insulators without a U in our tests, it told rightly whether a magnet has a net moment or is an antiferromagnet in 124 of 135, missed measured ordered moments by 0.4 μB on average, and gave an order to 9 of 22 that really have none. Its competing phases and elements may have used any of our builds. Put on one zero, their energies agreed within 0.13 meV per atom in nine of ten, but about one magnetic run in fifty ended in another state."}, "notes": ["The moments are spins alone, and a site's is that within a sphere whose radius is about 0.4 of its atom's shortest bond.", "r²SCAN puts the magnetic metals Cr, Fe and Co too low in energy beside many of their compounds, so one that has been made can seem unstable, most of all where that element is among its competing phases.", "In square sheets of Fe in tetrahedra, r²SCAN gives moments that are too large, and often a gap. Real crystals with such sheets are mostly metals, with smaller moments or, as in FeSe and LiFeAs, no magnetic order."], "caution": "Some of these results are doubtful; see the notes after them.", "structure": {"origin_choice": 2, "cell": {"a": 4.182, "c": 7.715}, "sites": [["K", "2c", 0.25, 0.25, 0.3525], ["Fe", "2a", 0.75, 0.25, 0], ["As", "2c", 0.25, 0.25, 0.8246]], "relaxed_in": "r²SCAN+rVV10", "starting_structure": "a guess, made by putting other elements into another crystal's structure, and relaxing or resizing it with learned potentials"}, "values": {"magnetic_order": "antiferromagnetic", "kind_of_order_is_decided_in_this_method": true, "net_moment_μB_per_formula_unit": 0.0, "site_moments_μB": {"Fe": [3.02, -3.02]}, "list_of_orders": [{"order": "the ground state's order (spins opposed in half of the Fe–Fe pairs at 2.96 Å, all at 4.18 Å and all at 7.71 Å)", "energy_meV_per_magnetic_atom": -352}, {"order": "spins opposed in half of the Fe–Fe pairs at 2.96 Å, all at 4.18 Å and none at 7.71 Å", "energy_meV_per_magnetic_atom": -352}, {"order": "spins opposed in half of the Fe–Fe pairs at 2.96 Å, half at 4.18 Å and all at 7.71 Å", "energy_meV_per_magnetic_atom": -185}, {"order": "spins opposed in all of the Fe–Fe pairs at 2.96 Å, none at 4.18 Å and all at 7.71 Å", "energy_meV_per_magnetic_atom": -184}, {"order": "parallel spins", "energy_meV_per_magnetic_atom": 0}]}, "ground_state": {"method": "r²SCAN+rVV10", "program": "dft", "energy_above_hull_meV_per_atom": 28}, "notes_on_the_results": {"notes": ["By their coarse meshes of k-points, the list's energies can be several meV off.", "The crystal's relaxation moved far from the starting structure.", "The crystal's strongest bonds, judged by their lengths, formed layers before its relaxation, and now form a three-dimensional network.", "Spins are opposed in half of the Fe–Fe pairs at 2.96 Å and in all at 4.18 Å. The spins form alternating (111) layers, 2.8 Å apart.", "This is the lowest state found from 23 collinear starts. The list's distances and energies, per Fe, are from rougher runs with fewer k-points, on one structure close to the final one. With the two compared states relaxed and with the full k-points, this state lies 324 meV per Fe below parallel spins. The list leaves out further states, from −182 up. In the list, the state at 0 is a metal.", "In its magnetic order, a distortion strains the crystal by up to 1.6%, which is averaged out in the structure that is given."]}}